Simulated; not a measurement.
{"formula": "LaFeRuP2", "space_group": "I-4m2", "property": "orbital make-up of the electronic states", "method": {"name": "r²SCAN, with Löwdin's projections of the states", "program": "our DFT code", "known_error": "In our tests on 61 crystals, our DFT code and VASP agreed within 0.05 eV on a centre and 1 point on a share nine times in ten, but another choice of orbitals often changes a share by 10 to 60% of itself, and typically moves a centre by 0.1 eV, or by 0.3 for an early metal's d and 0.7 for a metal's p."}, "notes": ["Our DFT code projects the states on free atoms' orbitals, made orthogonal by Löwdin's method, and our own script averages over energy, so counts and shares are approximate.", "A shell's centre is the mean energy of the middle 80% of its filled states, over all its element's atoms, and its marks are the means around their 10% and 90% points. Its count includes its share of the bonds, so a formally empty shell has one too.", "Energies are from the Fermi level, and states are counted down to −12 eV, or −17 for La 5d and P 3p. A shell may have gaps between its marks, so its centre is a mean and needn't be a level. Weight in a distant band can pull a mark far out, and the centre too.", "Densities of states are of both spins, and are converged to about 5%, except beside narrow peaks and in dips. Those at the Fermi level are averaged over about 0.1 eV, so beside a steep edge they take in its tail.", "The rest of the states lies in shells that aren't named, such as most elements' outer s, or in no orbital, as between the atoms. Most metals' empty p shells aren't projected on, so their neighbours' counts and shares take in part of that weight.", "The d shell of La is wide enough to take in part of the neighbours' states, so its weight in the filled states and at the Fermi level can be too high.", "The f shell of La is empty in the free atom, so its count is mixed in from other states, and its weight in the filled states and at the Fermi level depends much on the projection.", "The remaining notes are on the crystal's structure and ground state.", "r²SCAN puts the magnetic metals Cr, Fe and Co too low in energy beside many of their compounds, so one that has been made can seem unstable, most of all where that element is among its competing phases.", "r²SCAN can give a metal moments that are too large, or that the real one lacks, and can choose the wrong order."], "structure": {"cell": {"a": 3.911, "c": 11.102}, "sites": [["La", "2a", 0, 0, 0], ["Fe", "2c", 0, 0.5, 0.25], ["Ru", "2d", 0, 0.5, 0.75], ["P", "4e", 0, 0, 0.3528]], "relaxed_in": "r²SCAN", "starting_structure": "a calculated one from the Alexandria database"}, "values": {"filled_shells": {"La 5d": {"electrons_per_atom": 2.2, "centre_eV": -2.94, "lower_mark_eV": null, "upper_mark_eV": -0.3}, "La 4f": {"electrons_per_atom": 0.2, "centre_eV": -1.89, "lower_mark_eV": -5.7, "upper_mark_eV": -0.2}, "Fe 3d": {"electrons_per_atom": 7.0, "centre_eV": -1.88, "lower_mark_eV": -4.5, "upper_mark_eV": -0.5}, "Ru 4d": {"electrons_per_atom": 7.5, "centre_eV": -3.39, "lower_mark_eV": -6.4, "upper_mark_eV": -1.0}, "P 3p": {"electrons_per_atom": 3.5, "centre_eV": -4.6, "lower_mark_eV": -6.2, "upper_mark_eV": -2.0}}, "states_at_the_fermi_level_per_eV_per_atom": 0.71, "mean_states_per_eV_per_atom_in_ranges_from_the_fermi_level": {"−1.5 to 0 eV": 0.82, "−0.3 to 0 eV": 0.66, "0 to 0.3 eV": 0.55, "0 to 1.5 eV": 0.68}, "shares_at_the_fermi_level_percent": {"Fe 3d": 35, "La 5d": 24, "Ru 4d": 15, "P 3p": 13, "La 4f": 4, "the rest": 10}, "states_at_the_fermi_level_per_eV_per_atom_of_its_element": {"La 5d": 0.85, "La 4f": 0.14, "Fe 3d": 1.23, "Ru 4d": 0.52, "P 3p": 0.23}}, "ground_state": {"method": "r²SCAN", "program": "our DFT code", "energy_above_hull_meV_per_atom": 59, "magnetic_order": "antiferromagnetic"}, "notes_on_the_results": {"notes": ["Part of La 5d lies far down, among the s bands, which pull its lower mark down to −8.8 eV, so that isn't given as a value.", "Within 1.5 eV of the Fermi level the density of states, per eV and atom and averaged over about 0.1 eV, is highest (1.04) at +1.45 eV. Within 1.5 eV of the Fermi level it is lowest (0.40) at +0.40 eV."]}, "run_times": {"this_property": ["Our DFT code, r²SCAN single point with density of states (10 atoms, 500 k-points, 2,916-point k-mesh for the density of states, spin-polarised): 4.3 min on 16 vCPUs (AMD EPYC)."]}}